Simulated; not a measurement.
{"formula": "CaAgGe", "space_group": "Imm2", "property": "Bader charges", "method": {"name": "r²SCAN, with Bader's analysis of the density", "program": "our DFT code", "known_error": "In our tests on over 100 crystals, our DFT code's and VASP's mean charges of an element differed by 0.01 e in the median, and by about 0.3 e at most, in perchlorates, where our DFT code's match a calculation with all the electrons."}, "notes": ["A Bader charge is not an oxidation state: in a salt it's usually smaller, and in an alloy it also counts how the atoms share the space.", "Our own script averages the atoms' charges, and gives any maximum of the density on a bond between two like atoms of a non-metal or metalloid to those atoms.", "Electrons between the atoms, as in an electride, count as an atom's unless the density has a maximum there."], "caution": "The crystal's structure or ground state is in some doubt; see the notes after the results.", "values": {"mean_charges_e": {"Ca": 1.38, "Ag": -0.61, "Ge": -0.77}, "mean_basin_volumes_Å3": {"Ca": 14.0, "Ag": 24.6, "Ge": 25.4}}, "structure": {"cell": {"a": 4.606, "b": 7.011, "c": 7.926}, "sites": [["Ca", "2a", 0, 0, 0], ["Ca", "2b", 0, 0.5, 0.0602], ["Ag", "4d", 0, 0.2212, 0.3661], ["Ge", "4d", 0, 0.3065, 0.6979]], "relaxed_in": "r²SCAN", "starting_structure": "a calculated one from the Open Quantum Materials Database"}, "ground_state": {"method": "r²SCAN", "program": "our DFT code", "energy_above_hull_meV_per_atom": 8, "magnetic_order": "none"}, "notes_on_the_results": {"notes": ["The remaining notes are on the crystal's structure and ground state.", "The crystal lies 8 meV per atom above another structure of this formula, one from the Materials Project in space group Pnma."]}, "run_times": {"this_property": ["Our DFT code, r²SCAN single point with Bader charges (6 atoms, 720 k-points): 51 s on 4 vCPUs (Intel Xeon)."]}}